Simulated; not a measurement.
{"formula": "TbMoO4Br", "space_group": "P-1", "property": "electric field gradients and quadrupole couplings", "method": {"name": "r²SCAN", "program": "our DFT code", "known_error": "In our tests on 74 crystals, 83 quadrupole couplings of various elements lay typically 10% from the measured ones, and within 25% four times in five, though small ones can be far off."}, "notes": ["The gradients are for atoms at rest. Vzz is the tensor's principal value of largest size. A coupling is the size of eQVzz/h, for the isotope's tabulated quadrupole moment Q (Stone, IAEA, INDC(NDS)-0833, 2021). A site's number counts its element's sites in the structure's order.", "Any hyperfine field from the 4f moments of Tb is left out.", "The remaining notes are on the crystal's structure and ground state.", "Tb is calculated as trivalent, with its 4f electrons held in the core, so their moment and levels are left out. Its PAW file is pslibrary's, regenerated with an added f projector that was set by agreement with VASP.", "Tb's filled 4f level can really lie above the anions' bands, and narrow the gap greatly.", "The gap in r²SCAN is usually too narrow, unless a real 4f level lies inside it."], "caution": "Some of these results are doubtful; see the notes after them.", "structure": {"cell": {"a": 6.869, "b": 7.22, "c": 10.972, "alpha": 105.12, "beta": 107.48, "gamma": 93.13}, "sites": [["Tb", "2i", 0.1099, 0.3469, 0.233], ["Tb", "2i", 0.1464, 0.1217, 0.7322], ["Mo", "2i", 0.2317, 0.8131, 0.1335], ["Mo", "2i", 0.2743, 0.5932, 0.6285], ["O", "2i", 0.1037, 0.017, 0.1804], ["O", "2i", 0.1234, 0.649, 0.2012], ["O", "2i", 0.1571, 0.7934, 0.7015], ["O", "2i", 0.1677, 0.7287, 0.96], ["O", "2i", 0.1716, 0.5082, 0.4533], ["O", "2i", 0.2153, 0.4157, 0.7009], ["O", "2i", 0.4591, 0.3504, 0.328], ["O", "2i", 0.501, 0.132, 0.7938], ["Br", "2i", 0.2419, 0.0102, 0.4825], ["Br", "2i", 0.3103, 0.2865, 0.021]], "relaxed_in": "r²SCAN", "starting_structure": "a calculated one from the Materials Project"}, "values": {"sites": {"Tb1": {"Vzz_1e21_V_per_m2": null}, "Tb2": {"Vzz_1e21_V_per_m2": null}, "Mo1": {"Vzz_1e21_V_per_m2": 8.45, "asymmetry": 0.06, "isotope": "95Mo", "quadrupole_coupling_size_MHz": 4.49, "highest_NQR_line_MHz": 1.35}, "Mo2": {"Vzz_1e21_V_per_m2": 6.22, "asymmetry": 0.69, "isotope": "95Mo", "quadrupole_coupling_size_MHz": 3.31, "highest_NQR_line_MHz": 0.923}, "O1": {"Vzz_1e21_V_per_m2": -3.54, "asymmetry": 0.83, "isotope": "17O", "quadrupole_coupling_size_MHz": 2.19, "highest_NQR_line_MHz": 0.596}, "O2": {"Vzz_1e21_V_per_m2": -3.58, "asymmetry": 0.57, "isotope": "17O", "quadrupole_coupling_size_MHz": 2.21, "highest_NQR_line_MHz": 0.628}, "O3": {"Vzz_1e21_V_per_m2": 3.42, "asymmetry": 0.64, "isotope": "17O", "quadrupole_coupling_size_MHz": 2.12, "highest_NQR_line_MHz": 0.595}, "O4": {"Vzz_1e21_V_per_m2": 2.35, "asymmetry": 0.92, "isotope": "17O", "quadrupole_coupling_size_MHz": 1.46, "highest_NQR_line_MHz": 0.39}, "O5": {"Vzz_1e21_V_per_m2": 3.06, "asymmetry": 0.77, "isotope": "17O", "quadrupole_coupling_size_MHz": 1.89, "highest_NQR_line_MHz": 0.52}, "O6": {"Vzz_1e21_V_per_m2": 2.63, "asymmetry": 0.97, "isotope": "17O", "quadrupole_coupling_size_MHz": 1.63, "highest_NQR_line_MHz": 0.433}, "O7": {"Vzz_1e21_V_per_m2": 2.39, "asymmetry": 0.92, "isotope": "17O", "quadrupole_coupling_size_MHz": 1.48, "highest_NQR_line_MHz": 0.397}, "O8": {"Vzz_1e21_V_per_m2": -2.72, "asymmetry": 0.96, "isotope": "17O", "quadrupole_coupling_size_MHz": 1.68, "highest_NQR_line_MHz": 0.448}, "Br1": {"Vzz_1e21_V_per_m2": 9.04, "asymmetry": 0.22, "Vzz_axis": "towards a neighbouring O", "isotope": "79Br", "quadrupole_coupling_size_MHz": 67.5, "highest_NQR_line_MHz": 34.0}, "Br2": {"Vzz_1e21_V_per_m2": 12.2, "asymmetry": 0.14, "Vzz_axis": "at 21° to its shortest bond (to Tb)", "isotope": "79Br", "quadrupole_coupling_size_MHz": 91.4, "highest_NQR_line_MHz": 45.8}}}, "ground_state": {"method": "r²SCAN", "program": "our DFT code", "energy_above_hull_meV_per_atom": 0, "magnetic_order_without_4f_moments": "none"}, "notes_on_the_results": {"notes": ["In 10²¹ V/m², Vzz comes out as +13.3 (asymmetry 0.82) at Tb1 and −13.4 (asymmetry 0.71) at Tb2. That isn't given as a value, since the 4f electrons are frozen as a round shell, which leaves out their own gradient.", "By Löwdin's projections, Br1's p orbital along the axis of Vzz holds 1.75 electrons, and the two across it 1.85 each on average; Br2's p orbital along the axis of Vzz holds 1.74 electrons, and the two across it 1.88 each on average. These counts move charge from anions to cations, so they compare only between sites with like neighbours, and to about 0.03 electron. In our tests an imbalance of under 0.2 electron followed the gradient poorly.", "Where the asymmetry is near 1, Vzz's sign and axis say little.", "The remaining notes are on the crystal's structure and ground state.", "Learned potentials relaxed some other structures of this formula and put them higher, and DFT didn't calculate them, so one may still be lower."]}, "run_times": {"this_property": ["Our DFT code, r²SCAN single point with electric field gradients (28 atoms, 84 k-points): 24 s on 16 vCPUs (AMD EPYC).", "Our DFT code, r²SCAN single point (28 atoms, 84 k-points): 36 s on 16 vCPUs (AMD EPYC).", "Together these used 16 vCPU-minutes."]}}